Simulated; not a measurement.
{"formula": "Li2MoCl6", "space_group": "R-3", "property": "band gap", "method": {"name": "HSE06, without phonons or spin–orbit coupling", "program": "dft", "known_error": "In our one test on a magnet of a 4d or 5d metal HSE06's gap was about 2 eV wider than the measured one, and in 44 magnetic insulators of 3d metals it missed by 0.7 eV on average."}, "notes": ["The least direct gap is taken within one spin.", "HSE06's band edges were sought on its k-mesh, at points where the ground state's bands lie at or near their edges, and where its own levels pointed to a narrower gap. So a place that symmetry doesn't fix is usually taken from those bands, and is only rough.", "An atomic sphere holds only a third to three quarters of a 4d or 5d ion's spin.", "Coordinates of k are in the reciprocal axes of the conventional cell.", "The remaining notes are on the crystal's structure and ground state.", "r²SCAN+U+rVV10 can choose the wrong magnetic order, or give one to a crystal that really has none."], "caution": "The crystal's structure or ground state is in some doubt; see the notes after the results.", "structure": {"cell": {"a": 6.225, "c": 17.212}, "sites": [["Li", "6c", 0, 0, 0.3326], ["Mo", "3a", 0, 0, 0], ["Cl", "18f", -0.002, 0.3162, 0.9206]], "relaxed_in": "r²SCAN+U+rVV10 (U = 2.7 eV on Mo)", "starting_structure": "a calculated one, made by putting other elements into a structure from the Materials Project or the Crystallography Open Database and relaxing it with the learned potential PET-OMat"}, "values": {"band_gap_eV": 1.3, "gap_type": "indirect", "valence_top_at": "near k = (0.5, 0.02, 0.01)", "conduction_bottom_at": "Γ", "least_direct_gap_eV": 1.57, "least_direct_gap_at": "Γ", "sizes_of_the_largest_moments_within_atomic_spheres_μB": {"Mo": 1.41}}, "ground_state": {"method": "r²SCAN+U+rVV10", "program": "dft", "energy_above_hull_meV_per_atom": 0, "band_gap_eV": 1.0, "magnetic_order": "ferromagnetic"}, "notes_on_the_results": {"notes": ["Both edges belong to the majority spin.", "The remaining notes are on the crystal's structure and ground state.", "The gap in r²SCAN+U+rVV10 may be too narrow, but a U on Mo or W can also open a gap in a crystal that is really a metal."]}, "run_times": {"this_property": ["HSE06 single point with band energies, 2 runs (9 atoms, 50 k-points, bands at 3 k-points, spin-polarised): 24 to 28 s each on 16 vCPUs (AMD EPYC).", "PBEsol+U single point, 2 runs (9 atoms, 16 k-points, spin-polarised): 5 to 6 s each on 4 vCPUs.", "PBEsol+U search for the lowest filling of the orbitals (9 atoms, 16 k-points, spin-polarised, light settings): 19 s on 4 vCPUs (AMD EPYC).", "Together these used 16 vCPU-minutes."]}}